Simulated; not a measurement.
{"capacitor": "A film of wurtzite Zn₀.₆₇Mg₀.₃₃O (0001), 8 cation planes thick, at the polar bulk's lattice, between N-ended HfN(111) electrodes", "model": "It's a periodic stack at 0 K, which starts as one domain with abrupt, coherent interfaces, though the search may move their outermost anions. One slab of the electrode joins the film's top to the next image's bottom, which shorts the capacitor. The cell's area is 27.2 Å², each plane has 3 of the film's cations, and the electrodes are strained onto it. The alloy is one ordered arrangement, with the same composition in every layer, and its rarer cations in zigzag chains of neighbours across the film, so its gap can differ from a random alloy's. Unless a change is named, the film starts stoichiometric, in whole bilayers. Polarisation is counted from the flat, layered form's, so it points to the metal-polar face.", "method": "Plane-wave PAW DFT in VASP 6.6.1 at 520 eV, with 6 irreducible k-points, Gaussian smearing of 0.15 eV and no spin. For each face the learned potential PET-MAD proposed structures, from a basin-hopping search of the registry and the outermost atoms' places, at one orientation of the electrode. Where it found several low ones, they were ranked by three DFT steps each, in a film of 6 cation planes whose middle was held as in the bulk. The whole stack's atoms and its third cell vector were then relaxed in r²SCAN+rVV10, with PET-MAD proposing the steps. Every other method is a single point on that structure. A barrier is the distance from the Fermi level to the film's band edge, extrapolated to its outermost cations along the straight line of the electrostatic potential at its middle's atoms, whose slope is the field. In a polar (001) fluorite that line is fitted with a tail from each face, which falls to 31% a plane, so its field is the one that the middle would have without the faces' distortions. r²SCAN+rVV10's edges are those of a crystal that repeats the film's middle, on a Γ-centred mesh and without spin–orbit coupling. Each other method's edges are those, moved by its difference from r²SCAN+rVV10 in the bulk. r²SCAN+rVV10, PBEsol, LDA and RPBE, whose gaps are too small, are each self-consistent in the whole stack. The values with HSE06's edges keep r²SCAN+rVV10's potential and Fermi level in the stack. The polarisation is the Berry phase of the crystal that repeats the middle, and the displacement field adds the electrons' response to the film's field, by PBEsol's optical permittivity. A layer's offset is null where it lacks a fifth or more of the bulk's anions. A contact is a pair within 1.2 times the sum of its covalent radii, and isn't a bond where anions lie between two metals.", "known_errors": "These ideal interfaces miss our marks against measured ones, which are rough, oxidised and full of defects. Our 52 barriers with HSE06's edges are a mean of 0.6 eV (28%) off, counting three that we couldn't calculate as wholly wrong, and their changes between electrodes 0.47 eV (94%), with 71% of signs right. In GaN the Fermi level always came out too near the valence band, by up to 1.2 eV. In our own tests, HSE06 in the whole stack differed from its edges alone by a mean of 0.15 eV, and by up to 0.7 (25%). An electrode twice as thick moved two stacks' barriers by up to 0.07 eV (3%), and Quantum ESPRESSO matched VASP's PBEsol barriers to a mean of 0.01 eV (under 1%). The barriers' changes on switching also miss our mark. Eight are a mean of 0.7 eV (130%) from measured ones, which is worse than guessing no change. SrRuO₃'s screening length on BaTiO₃ is 2.1 and 3.4 times two measured ones. An electrode twice as thick moved two stacks' changes by 0.05 eV (14 and 10%). Faces of nearly the same energy can have very different barriers, and the search can miss a lower one. Between HfO₂, Hf₀.₅Zr₀.₅O₂ and ZrO₂ on one electrode, beyond the usual shift between those films, 30% of the barriers differed by over 0.25 eV (14% of their mean), and the worst by 2.5 eV, which can reverse the change on switching. So such a difference may come from the face that was found, and not from the film or electrode.", "numerical_checks": "The relaxation took 6 DFT points, and left a largest force of 0.012 eV/Å. A single point with spin ended with no moment over 0.05 µB. A finer k-mesh moves PBEsol's barriers by up to 0.018 eV (1.1% of its gap), and the voltage across the film from -0.596 to -0.586 V (by 2%).", "doubts": ["Some of these results are doubtful; see the notes after them."], "the_film's_bulk": {"lattice": "stress-free", "atoms_in_its_cell": 12, "that_cell's_r²SCAN+rVV10_edges_A": [5.607, 5.609, 5.167], "angles_deg": [90.0, 90.0, 120.0], "gaps_eV": {"r²SCAN+rVV10": 2.15, "PBEsol": 1.62, "LDA": 1.66, "RPBE": 1.83, "HSE06": 3.45}, "the_polar_phase's_r²SCAN+rVV10_polarisation_across_the_film_uC_per_cm2": 82.8, "its_PBEsol_optical_permittivity": 4.1}, "the_electrodes": {"crystal": "rock-salt HfN", "face": "N-ended HfN(111)", "r²SCAN+rVV10_bulk_a_b_c_A": [4.513, 4.513, 4.513], "principal_strains_to_fit_the_film_percent": [1.5, 1.4], "atomic_planes": 11, "atoms_in_its_first_plane": {"N": 3}}, "on_switching": {"about": "The downward state is the upward one inverted. Each polarity has its own lowest interfaces, so these include any change in their bonding or registry, which a real electrode may not follow. The effective screening length is ε₀ times the barrier's change over the displacement field's, and is negative where that bonding outweighs the imperfect screening.", "either_electrode": {"electron_barrier_with_the_polarisation_pointing_away_less_towards_it_eV": {"r²SCAN+rVV10": 0.68, "PBEsol": 0.6, "LDA": 0.6, "RPBE": 0.6, "the_methods_agree_in_sign": "yes", "PBEsol_on_a_finer_k-mesh": 0.59}, "r²SCAN+rVV10_effective_screening_length_A": 0.038}}, "polarised_upwards": {"outcome": "It stays polar, with 97% of the bulk's polarisation across its middle.", "between_the_outermost_cation_planes_A": 18.04, "barriers_at_the_bottom_and_top_eV": {"HSE06's edges on r²SCAN+rVV10's line-up": {"for_electrons": [1.16, 0.48], "for_holes": [2.31, 2.99]}, "r²SCAN+rVV10": {"for_electrons": [0.77, 0.09], "for_holes": [1.39, 2.07]}, "PBEsol": {"for_electrons": [0.45, -0.15], "for_holes": [1.19, 1.79]}, "LDA": {"for_electrons": [0.47, -0.12], "for_holes": [1.21, 1.8]}, "RPBE": {"for_electrons": [0.61, 0.0], "for_holes": [1.24, 1.85]}, "PBEsol_on_a_finer_k-mesh": {"for_electrons": [0.46, -0.13], "for_holes": [1.18, 1.77]}}, "upward_field_in_the_film_MV_per_cm": {"r²SCAN+rVV10": -3.7, "PBEsol": -3.3, "LDA": -3.3, "RPBE": -3.3}, "r²SCAN+rVV10_in_the_middle": {"upward_polarisation_of_its_structure_at_no_field_uC_per_cm2": 80.7, "upward_displacement_field_uC_per_cm2": 79.4, "strain_across_the_film_percent": -0.2}, "r²SCAN+rVV10_cation_planes_from_the_bottom": {"height_A": [0.0, 2.58, 5.15, 7.72, 10.31, 12.88, 15.45, 18.04], "cations'_offset_above_their_layer's_anions_A": [0.57, 0.59, 0.59, 0.59, 0.59, 0.59, 0.59, 0.6], "that_offset_in_the_bulk_A": [0.61, 0.61, 0.61, 0.61, 0.61, 0.61, 0.61, 0.61], "states_at_the_Fermi_level_per_eV_and_cation": [0.00018, 1.3e-05, 2.7e-06, 1.9e-06, 7.5e-06, 3.9e-05, 0.00025, 0.0019], "cations'_mean_Bader_charge_e": [1.39, 1.4, 1.41, 1.41, 1.41, 1.41, 1.41, 1.4]}, "r²SCAN+rVV10_interfaces": {"bottom": {"outermost_cations_to_the_electrode's_first_plane_A": 3.05, "that_plane's_buckling_A": 0.06, "outermost_non-metals'_heights_beyond_those_cations_A": {"O": [0.56, 0.57, 0.57]}, "contacts_from_the_film_to_the_electrode": [{"pair": "O–Hf", "per_nm2": 11.0, "shortest_and_mean_A": [2.2, 2.26]}, {"pair": "Zn–Hf", "per_nm2": 7.3, "shortest_and_mean_A": [2.95, 2.95]}, {"pair": "Mg–Hf", "per_nm2": 3.7, "shortest_and_mean_A": [2.98, 2.98]}], "Bader_charge_of_the_electrode's_nearer_half_e_per_nm2": 3.53, "outermost_non-metals'_mean_Bader_charges_e": {"O": -1.39}, "search": "PET-MAD relaxed 192 structures, and DFT tried 4. In J/m² over the chosen one they had 0.10, 0.00, 0.09, 0.18 in r²SCAN+rVV10, roughly, and -0.04, 0.00, 0.08, 0.19 on PET-MAD."}, "top": {"outermost_cations_to_the_electrode's_first_plane_A": 2.04, "that_plane's_buckling_A": 0.0, "outermost_non-metals'_heights_beyond_those_cations_A": {"O": [-0.63, -0.6, -0.59]}, "contacts_from_the_film_to_the_electrode": [{"pair": "Zn–N", "per_nm2": 7.3, "shortest_and_mean_A": [2.02, 2.02]}, {"pair": "Mg–N", "per_nm2": 3.7, "shortest_and_mean_A": [2.09, 2.09]}, {"pair": "Zn–Hf", "per_nm2": 22.0, "shortest_and_mean_A": [3.47, 3.48]}, {"pair": "Mg–Hf", "per_nm2": 11.0, "shortest_and_mean_A": [3.53, 3.53]}], "Bader_charge_of_the_electrode's_nearer_half_e_per_nm2": -3.4, "outermost_non-metals'_mean_Bader_charges_e": {"O": -1.41}, "search": "Of 192 structures relaxed on PET-MAD, no other was distinct and low enough to try in DFT."}}, "r²SCAN+rVV10_structure": {"formula": "O24Mg8Zn16N18Hf15", "cell_A": [[5.607, 0.0, 0.0], [-2.804, 4.858, 0.0], [0.007, 0.016, 35.535]], "atoms_x_y_z_A": "N 4.63 1.60 -7.95; N 1.83 3.22 -7.95; N -0.98 4.83 -7.93; Hf 2.75 1.56 -6.56; Hf -0.06 3.25 -6.55; Hf 2.81 4.83 -6.54; N 0.86 1.67 -5.58; N 0.97 4.84 -5.58; N 3.66 3.14 -5.57; Hf 4.62 1.59 -3.79; Hf 1.83 3.20 -3.79; N -0.05 3.22 -3.07; N 2.78 4.83 -3.07; N 2.77 1.59 -3.01; Hf -0.99 4.81 -2.10; O -1.77 3.44 -0.57; O 3.52 0.01 -0.57; O 1.03 1.44 -0.56; Mg 2.90 1.79 -0.03; Zn 0.11 3.06 0.00; Zn 5.38 0.02 0.02; O 2.81 1.66 1.95; O 0.00 3.22 1.99; O 5.56 0.01 2.01; Mg 1.87 0.02 2.50; Zn 4.64 1.64 2.61; Zn 1.85 3.23 2.61; O 1.84 0.01 4.50; O 4.65 1.62 4.59; O 1.85 3.25 4.59; Mg 5.60 0.00 5.14; Zn -0.03 3.26 5.15; Zn 2.77 1.61 5.15; O 2.80 4.86 7.12; O -0.03 3.25 7.14; O 2.78 1.60 7.14; Zn 4.65 1.61 7.71; Zn 1.85 3.24 7.71; Mg -0.95 4.86 7.75; O 1.84 3.24 9.70; O 4.65 1.60 9.71; O -0.98 4.85 9.72; Zn -0.03 3.22 10.30; Zn 2.77 1.61 10.30; Mg 2.76 4.84 10.33; O -0.02 3.23 12.29; O 2.77 1.60 12.29; O 2.79 4.84 12.30; Zn 4.65 1.61 12.87; Mg -0.95 4.84 12.88; Zn 1.84 3.22 12.90; O -0.97 4.85 14.84; O 4.64 1.60 14.86; O 1.84 3.23 14.90; Mg 5.58 0.00 15.44; Zn -0.05 3.23 15.46; Zn 2.77 1.59 15.46; O 2.76 4.84 17.42; O -0.05 3.22 17.45; O 2.76 1.60 17.45; Mg 1.83 3.22 17.99; Zn -0.98 4.84 18.06; Zn 4.63 1.59 18.06; N 1.83 3.23 20.08; N 4.64 1.61 20.09; N -0.97 4.85 20.09; Hf -0.03 3.23 20.99; Hf 2.76 1.61 20.99; Hf 2.76 4.85 20.99; N 0.90 4.85 22.43; N 0.90 1.61 22.43; N 3.70 3.23 22.43; Hf -0.97 4.86 23.76; Hf 1.83 3.24 23.77; Hf 4.64 1.61 23.77; N 2.77 1.61 25.00; N 2.77 4.85 25.00; N -0.04 3.23 25.00; Hf 0.90 1.61 26.24; Hf 3.70 3.23 26.24; Hf 0.91 4.85 26.24"}}, "notes_on_the_results": {"doubts": ["In this stack, the bottom electrode's plane 2, counted from the film, rearranged, with atoms 0.8 Å (rms) from its crystal's sites.", "In this stack, in r²SCAN+rVV10 a band edge at a face is within 0.3 eV of the Fermi level or past it, so carriers may spill into the film and screen it more than they would with the true gap."]}, "run_times": ["r²SCAN+rVV10 relaxation of the film's bulk crystal in VASP (12 atoms): 1,563 s on 32 vCPUs (AMD EPYC).", "r²SCAN+rVV10, PBEsol, LDA, RPBE, TASK band edges of the film's bulk crystal in VASP (12 atoms): 233 s on 32 vCPUs (AMD EPYC).", "HSE06 band edges of the film's bulk crystal in VASP (12 atoms): 1,247 s on 32 vCPUs (AMD EPYC).", "r²SCAN+rVV10 Berry phases and PBEsol optical permittivity of the film's bulk crystal in VASP (12 atoms): 594 s on 32 vCPUs (AMD EPYC).", "r²SCAN+rVV10 relaxation of an electrode's bulk crystal in VASP (8 atoms): 1,082 s on 16 vCPUs (AMD EPYC).", "search for an interface's structure with the learned potential PET-MAD, 2 runs (57 atoms): 277 to 356 s each on 32 vCPUs (AMD EPYC).", "first relaxation of a capacitor with the learned potential PET-MAD, 5 runs (69 to 81 atoms): 11 to 14 s each on 8 vCPUs (AMD EPYC, Intel Xeon).", "r²SCAN+rVV10 relaxation of a capacitor in VASP, with steps from PET-MAD, 5 runs (69 to 81 atoms): 1,794 to 3,811 s each on 32 vCPUs (Intel Xeon).", "r²SCAN+rVV10 single point of a capacitor in VASP, with Bader charges by critic2 (81 atoms): 1,662 s on 32 vCPUs (AMD EPYC).", "PBEsol, LDA, RPBE single points of a capacitor in VASP (81 atoms): 1,223 s on 32 vCPUs (AMD EPYC).", "PBEsol single point of a capacitor in VASP (81 atoms): 1,171 s on 32 vCPUs (Intel Xeon).", "r²SCAN+rVV10 single point of a capacitor with spin in VASP (81 atoms): 2,228 s on 32 vCPUs (Intel Xeon).", "r²SCAN+rVV10 band edges and Berry phase of a crystal that repeats the film's middle in VASP (12 atoms): 59 s on 32 vCPUs (Intel Xeon)."]}